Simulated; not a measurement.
{"formula": "Bi3(TeO6)(BO3)", "space_group": "P6_3", "property": "the gap's shift by zero-point motion and by warming, and its slope", "method": {"name": "the gap with temperature, starting from the crystal as relaxed in r²SCAN", "program": "VASP 6.6.1; our DFT code; the learned potential PET-OMAD; the learned potential PET-MAD", "settings": {"functional": "r2SCAN"}, "run_in": "r²SCAN", "in_general": "Second-order perturbation theory (Allen, Heine and Cardona, non-adiabatic) shifts the ground state's band edges by PBEsol's or r²SCAN's harmonic phonons, corrected for long polar waves. Thermal expansion comes from a learned potential, which relaxes the crystal itself, and its effect from the ground state's method. Anharmonicity, spin–orbit coupling and excitons are omitted. PBE's zero-point shifts mostly lie within 25% of measured ones (Miglio and others, 2020), and slopes are usually too gentle. A run that names no functional takes r²SCAN where the tool allows that for the crystal, and otherwise PBEsol. In our tests on 15 crystals, r²SCAN's zero-point shifts were 40% over measured ones at the median. PBEsol's shifts are ABINIT's or Quantum ESPRESSO 7.5's, with our own pseudopotentials. r²SCAN's are VASP's, from displaced supercells. Our scripts join the sums and work out α, the expansion, supercells' force constants and, outside ABINIT, the longest waves."}, "structure": {"cell": {"a": 8.798, "c": 5.87}, "sites": [["Bi", "6c", 0.0491, 0.3466, 0], ["B", "2a", 0, 0, 0.1851], ["Te", "2b", "1/3", "2/3", 0.5275], ["O", "6c", 0.079, 0.1799, 0.6798], ["O", "6c", 0.1249, 0.5842, 0.7161], ["O", "6c", 0.2141, 0.7538, 0.3395]], "relaxed_in": "r²SCAN", "starting_structure": "a measured one from the Crystallography Open Database"}, "values": {"zero-point_shift_of_the_gap_with_r²SCAN's_phonons_in_meV": null, "shift_of_the_gap_at_300_K_from_the_static_crystal's_with_r²SCAN's_phonons_in_meV": null, "change_of_the_gap_with_temperature_near_300_K_with_r²SCAN's_phonons_in_meV/K": null, "change_of_the_gap_with_temperature_near_300_K_at_a_fixed_lattice_with_r²SCAN's_phonons_in_meV/K": null, "zero-point_shift_of_the_gap_at_a_fixed_lattice_with_r²SCAN's_phonons_in_meV": null, "shift_of_the_gap_at_300_K_at_a_fixed_lattice_with_r²SCAN's_phonons_in_meV": null, "band_gap_at_300_K_with_r²SCAN's_phonons_in_eV": null, "Fröhlich_coupling_α_of_the_more_strongly_coupled_carrier_with_r²SCAN's_phonons": null}, "notes_on_the_results": {"notes": ["The gap with temperature, by the non-adiabatic theory of Allen, Heine and Cardona in VASP, with r²SCAN's electrons and harmonic phonons in the ground state's own cell: no result. In r²SCAN a phonon branch is imaginary or nearly so between the wave vectors that were calculated. Either the crystal is close to a distortion or the interpolation fails, and harmonic averages can't be trusted. A second run, in a wider supercell, could outlast the 20 hours that a run is given here."]}, "run_times": {"this_calculation": ["Our DFT code, r²SCAN single point (28 atoms, 36 k-points): 26 s on 4 vCPUs (Intel Xeon).", "Our DFT code, r²SCAN single point, 7 runs (28 atoms, 175 k-points): 9 to 17 s each on 16 vCPUs (AMD EPYC), summing to 78 s.", "Our DFT code, r²SCAN DFPT permittivity and Born charges with their ground state (28 atoms, 36 k-points, further k-points of its own for the field's response): 35 s on 16 vCPUs (AMD EPYC).", "The learned potential PET-OMAD, relaxation, and quasi-harmonic phonons in supercells (28-atom unit cell): 9.1 min on 4 vCPUs (AMD EPYC).", "Our DFT code, r²SCAN single point with band energies, 7 runs (28 atoms, 36 k-points, bands at 35 k-points): 11 to 40 s each on 16 vCPUs, summing to 2.5 min.", "The learned potential PET-MAD, relaxation, and quasi-harmonic phonons in supercells (28-atom unit cell): 12 min on 4 vCPUs (AMD EPYC)."]}}